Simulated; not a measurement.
{"material": "amorphous Ge₃₅Sb₃₄Se₃₁", "family": "selector and phase-change alloys", "design": {"base": "Sb", "second": "Se", "second_percent": 31, "third": "Ge", "third_percent": 35, "fourth": null, "fourth_percent": 0}, "nominal_atomic_percent": {"Ge": 35.0, "Sb": 34.0, "Se": 31.0}, "method": "One cell of this glass, which learned potentials quenched from the melt and DFT then relaxed. One cell's values scatter about the glass's. The melts were cooled under a load, which was chosen to bring six trial glasses near their measured densities. So fast a quench leaves more disorder than a real glass has, and the composition may really crystallise or unmix. VASP then calculated the cells in r²SCAN+rVV10 at one k-point, without spin. A cell counts as relaxed if no force is over 0.15 eV/Å. A learned potential proposes how the ions follow a strain or a field, and directions in which it slides are pinned. That can leave one cell's modulus a fifth too high. The moduli are Voigt's averages, an upper bound. Neighbours are counted within 0.4 Å of the sum of their covalent radii but not across four-membered rings, and their means are over the atoms. The mean bond length averages each kind of bond's median. The formation energy is from the elements' crystals and molecules, whose runs had their own cutoff and k-meshes, with no correction. The electrons' responses are plain r²SCAN's. The spectrum is of independent electrons on a finer mesh, with the empty bands raised by HSE06's shift. Tauc's line is fitted where α is 100,000 to 400,000 per cm. The index is at 1550 nm, from that spectrum alone. The index leaves out the defects' absorption, below the Tauc gap or under 0.25 eV in r²SCAN. A nearly gapless cell's index can be a fifth from the others'.", "check_against_measurements": {"summary": "Against measurements on chalcogenide films and glasses, this method's mean error, and its root-mean-square error in a change, were: density 3% low and 4% (32 cases, and 1 with no value); Young's modulus 14% low and 20% (32 cases); index 7% high and 11% (18 cases); dielectric constant κ 4% high and 24% (8 cases, and 2 with no value); Tauc gap 22% low and 29% (27 cases). Over amorphous materials of all sorts, they were 1% high and 2% for 50 bond lengths, and 1% high and 13% for 53 coordination numbers. Between like materials the Tauc gap did no better than predicting no change. There were too few cases to judge dielectric constant κ. No formation energy or thermal conductivity was compared.", "properties": {"density": {"bar": "met", "least_change_taken_as_resolved": "10%"}, "Young's modulus": {"bar": "missed, with an error in a change of 20%, against a bar of 13% and 44% for predicting no change", "least_change_taken_as_resolved": "22%"}, "refractive index": {"bar": "missed, with an error in a change of 11%, against a bar of 3.5% and 22% for predicting no change", "least_change_taken_as_resolved": "13%"}, "mean bond length": {"bar": "missed, with an error in a change of 2.7% among films, against a bar of 2% and 22% for predicting no change", "least_change_taken_as_resolved": "4%"}, "mean coordination number": {"bar": "missed, with an error in a change of 13% (15% among films), against a bar of 10% and 69% for predicting no change", "least_change_taken_as_resolved": "17%"}}, "failed": {"Tauc gap, between like materials": "an error in a change of 29%, against a bar of 9% and 24% for predicting no change"}}, "atoms_in_the_cell": {"Ge": 35, "Sb": 34, "Se": 31}, "density_g_per_cm3": 5.323, "youngs_modulus_gpa": 35.4, "mean_coordination": 3.04, "mean_bond_length_angstrom": 2.6, "formation_energy_ev_per_atom": -0.001, "refractive_index": 4.467, "tauc_gap_ev": 0.351, "bulk_modulus_gpa": 26.036, "shear_modulus_gpa": 13.9, "hse06_gap_between_levels_at_gamma_ev": 0.502, "failures": ["It gave no response to a field. Its ε∞ was very uneven or far too large, as a level in the gap can make it, and is left out."], "structure_from_the_learned_potential": {"cubic_cell_side_angstrom": 14.074, "positions_angstrom": {"Ge": [[2.164, 7.754, 4.459], [13.967, 1.43, 13.27], [0.752, 7.26, 0.863], [3.05, 11.525, 13.812], [1.736, 8.243, 6.846], [8.132, 9.058, 3.486], [4.352, 7.542, 13.376], [8.28, 4.523, 7.401], [10.182, 9.726, 10.384], [8.27, 10.275, 6.353], [8.129, 4.947, 4.935], [6.912, 10.496, 13.803], [10.604, 9.525, 6.002], [9.165, 11.844, 11.119], [6.429, 4.575, 1.089], [9.196, 6.656, 8.233], [8.208, 8.263, 9.949], [11.593, 3.612, 4.086], [11.436, 13.061, 0.701], [3.697, 5.811, 10.157], [8.054, 6.925, 12.007], [10.764, 7.116, 6.286], [6.078, 5.275, 3.524], [2.278, 2.168, 5.599], [13.686, 0.978, 7.226], [6.068, 5.863, 12.974], [7.021, 11.304, 8.185], [11.064, 12.47, 7.743], [3.001, 11.295, 11.33], [4.913, 3.89, 5.251], [4.652, 9.756, 0.281], [4.367, 7.081, 3.483], [5.863, 4.139, 7.573], [13.739, 8.528, 11.818], [4.588, 9.364, 2.66]], "Sb": [[13.685, 12.859, 13.395], [7.572, 12.294, 1.573], [11.916, 9.997, 8.336], [1.868, 11.367, 8.03], [0.111, 5.793, 12.764], [10.803, 13.254, 5.181], [11.223, 1.244, 2.161], [0.408, 10.904, 10.547], [0.343, 7.082, 8.826], [4.198, 0.932, 12.325], [6.585, 11.931, 11.659], [13.787, 7.341, 3.366], [0.49, 1.26, 3.759], [13.828, 4.538, 2.81], [11.913, 10.864, 4.061], [3.169, 6.198, 1.259], [8.772, 8.549, 13.99], [10.034, 5.191, 11.899], [6.39, 0.7, 6.977], [10.383, 1.916, 10.07], [5.932, 9.678, 9.951], [2.052, 2.919, 13.137], [8.747, 13.207, 8.897], [13.246, 6.117, 6.384], [1.137, 11.997, 1.594], [12.11, 5.239, 0.585], [2.956, 3.286, 1.753], [11.629, 2.568, 13.719], [10.22, 10.932, 1.718], [9.664, 2.206, 7.265], [10.269, 13.831, 12.507], [12.731, 3.637, 10.115], [8.333, 1.632, 1.856], [12.295, 3.322, 6.881]], "Se": [[5.244, 2.196, 8.81], [8.298, 12.455, 5.153], [8.174, 2.581, 4.495], [7.198, 7.518, 1.785], [7.104, 8.278, 5.594], [11.438, 9.237, 12.366], [2.6, 4.541, 5.524], [8.452, 3.454, 10.888], [13.952, 13.454, 5.444], [3.046, 7.753, 11.379], [2.382, 0.135, 2.409], [0.732, 9.411, 13.909], [2.596, 10.054, 3.794], [3.588, 9.445, 7.73], [0.172, 1.66, 10.87], [6.255, 10.854, 3.51], [2.663, 13.638, 10.78], [10.227, 5.919, 4.175], [5.142, 6.315, 8.323], [4.853, 4.32, 11.607], [4.532, 13.375, 0.25], [11.055, 6.185, 9.682], [7.984, 0.435, 13.357], [0.289, 10.118, 6.345], [5.348, 2.446, 0.941], [8.756, 4.068, 0.995], [1.692, 4.878, 9.274], [5.135, 12.558, 7.36], [4.576, 1.496, 4.937], [12.678, 13.747, 8.974], [1.864, 1.482, 7.842]]}}, "structure_relaxed_by_dft": {"cubic_cell_side_angstrom": 14.175, "positions_angstrom": {"Ge": [[2.197, 7.686, 4.519], [14.16, 1.433, 13.27], [0.689, 7.294, 0.877], [3.1, 11.587, 13.838], [1.906, 8.173, 6.969], [8.006, 9.324, 3.485], [4.334, 7.594, 13.475], [8.344, 4.593, 7.406], [10.24, 9.875, 10.468], [8.229, 10.413, 6.402], [8.177, 4.957, 4.931], [7.008, 10.549, 13.96], [10.55, 9.618, 6.144], [9.259, 12.004, 11.241], [6.465, 4.663, 1.116], [9.225, 6.676, 8.392], [8.272, 8.409, 10.009], [11.859, 3.537, 4.327], [11.55, 13.235, 0.852], [3.751, 5.787, 10.252], [8.061, 7.114, 12.121], [10.686, 7.208, 6.425], [6.073, 5.301, 3.572], [2.334, 1.978, 5.674], [13.768, 0.721, 7.014], [6.107, 5.977, 13.086], [7.039, 11.428, 8.28], [11.094, 12.607, 7.804], [3.145, 11.302, 11.337], [4.942, 3.852, 5.303], [4.706, 9.817, 0.293], [4.38, 7.128, 3.406], [5.924, 4.165, 7.619], [13.819, 8.661, 11.975], [4.49, 9.47, 2.68]], "Sb": [[13.763, 12.971, 13.522], [7.539, 12.505, 1.577], [11.944, 10.122, 8.411], [1.728, 11.418, 7.986], [0.103, 5.91, 12.759], [10.868, 13.306, 5.199], [11.35, 1.519, 2.011], [0.505, 10.984, 10.645], [0.526, 7.038, 9.021], [4.183, 0.936, 12.327], [6.67, 11.994, 11.799], [13.911, 7.184, 3.456], [0.478, 1.064, 3.898], [13.913, 4.415, 2.726], [11.865, 10.859, 4.15], [3.142, 6.196, 1.23], [8.871, 8.575, 0.052], [10.003, 5.322, 11.978], [6.494, 0.713, 7.108], [10.4, 1.945, 10.039], [5.968, 9.781, 10.057], [2.122, 2.982, 13.166], [8.795, 13.345, 8.971], [13.203, 6.369, 6.633], [1.22, 12.131, 1.558], [12.21, 5.322, 0.537], [3.038, 3.227, 1.706], [11.824, 2.719, 13.571], [10.213, 11.106, 1.775], [10.048, 2.479, 7.212], [10.424, 13.937, 12.687], [12.798, 3.578, 10.313], [8.441, 1.706, 1.868], [12.742, 3.541, 7.09]], "Se": [[5.32, 2.257, 8.897], [8.322, 12.6, 5.194], [8.027, 2.611, 4.489], [7.184, 7.616, 1.867], [7.079, 8.417, 5.592], [11.523, 9.433, 12.483], [2.589, 4.371, 5.549], [8.478, 3.598, 10.84], [0.088, 13.08, 5.249], [3.067, 7.769, 11.435], [2.403, 0.217, 2.344], [0.663, 9.504, 14.084], [2.411, 10.001, 3.751], [3.624, 9.657, 7.701], [0.266, 1.62, 10.841], [6.076, 11.066, 3.515], [2.689, 13.647, 10.815], [10.351, 5.89, 4.294], [5.166, 6.343, 8.392], [4.981, 4.359, 11.696], [4.57, 13.484, 0.145], [11.127, 6.243, 9.806], [8.078, 0.405, 13.513], [0.261, 9.899, 6.439], [5.462, 2.509, 0.844], [8.801, 4.159, 1.037], [1.813, 4.755, 9.3], [5.147, 12.754, 7.568], [4.657, 1.449, 4.994], [12.701, 13.909, 9.013], [1.887, 1.15, 7.825]]}}, "run_times": ["melt and quench on a learned NEP in LAMMPS, and an anneal on PET-MAD-S 1.6, 6 runs (100 atoms): 986 to 1,136 s each on 4 vCPUs (AMD EPYC).", "r²SCAN+rVV10 relaxation in VASP, 6 runs (100 atoms): 330 to 997 s each on 16 vCPUs (AMD EPYC, Intel Xeon).", "r²SCAN response to a field in VASP, 4 runs (100 atoms): 2,647 to 3,670 s each on 16 vCPUs (AMD EPYC).", "r²SCAN+rVV10 elastic constants in VASP, 6 runs (100 atoms): 804 to 1,261 s each on 16 vCPUs (AMD EPYC, Intel Xeon).", "HSE06 levels in VASP, 4 runs (100 atoms): 147 to 191 s each on 16 vCPUs (AMD EPYC, Intel Xeon).", "r²SCAN optical spectrum in VASP, 4 runs (100 atoms): 525 to 797 s each on 16 vCPUs (AMD EPYC, Intel Xeon).", "r²SCAN+rVV10 force constants in VASP, 2 runs (100 atoms): 482 to 731 s each on 16 vCPUs (AMD EPYC)."]}